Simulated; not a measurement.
{"formula": "CaCr(PO4)2", "space_group": "C2/m", "property": "lattice thermal conductivity", "of": {"temperature_K": 300}, "method": {"name": "harmonic phonons by finite displacements in r²SCAN+U", "program": "Our DFT code for the forces and phonopy 4.13 for the interpolation, with our own scripts for the force constants and sums", "known_error": "In our tests of r²SCAN, 11 of 136 crystals with a measured structure had an imaginary mode, and in 7 crystals whose lowest mode was at 20i to 73i cm⁻¹, VASP's lay within 9 cm⁻¹ of it."}, "notes": ["Wavevectors q are in the reciprocal axes of the conventional cell.", "The remaining notes are on the crystal's structure and ground state.", "r²SCAN+U can choose the wrong magnetic order, or give one to a crystal that really has none."], "caution": "Some of these results are doubtful; see the notes after them.", "structure": {"cell": {"a": 7.754, "b": 5.186, "c": 6.99, "beta": 93.07}, "sites": [["Ca", "2a", 0, 0, 0], ["Cr", "2c", 0, 0, 0.5], ["P", "4i", 0.3665, 0, 0.7227], ["O", "4i", 0.2345, 0, 0.5476], ["O", "4i", 0.292, 0, 0.9164], ["O", "8j", 0.0221, 0.2539, 0.2971]], "relaxed_in": "r²SCAN+U (U = 1 eV on Cr)", "starting_structure": "a calculated one from the Alexandria database"}, "values": {"conductivity_W_per_m_K": null}, "ground_state": {"method": "r²SCAN+U", "program": "our DFT code", "energy_above_hull_meV_per_atom": 13, "magnetic_order": "ferromagnetic", "kind_of_order_is_decided_in_this_method": false}, "notes_on_the_results": {"notes": ["No conductivity was calculated, since the Boltzmann equation needs every phonon to be real.", "With so small a gap the electrons are smeared by 0.15 eV, as a metal's are, which can put some of them across it.", "There are imaginary modes at 3 of the 6 wavevectors that were calculated. The lowest calculated mode is 73i cm⁻¹ at q = (0, 0, 1/2). It has 58% of its kinetic energy on O and 42% on Ca. Ca moves furthest. So the crystal would distort at 0 K, unless zero-point motion prevents it. Heat can make such a structure stable, which harmonic phonons can't show.", "The remaining notes are on the crystal's structure and ground state.", "The magnetic order is undecided, since the lowest states are too close to rank with confidence.", "The gap depends on the order: in r²SCAN+U and on the same k-points, another state, with opposed spins and no net moment, has a gap that is 0.29 eV wider.", "In our tests on oxides of tetravalent or pentavalent Cr, so narrow a gap in r²SCAN with a U was typically a quarter of HSE06's. So it may be several times too narrow, though the only one that we could set against measurement was too wide."]}, "run_times": {"this_property": ["Our DFT code, r²SCAN+U single point, 101 runs (spin-polarised): from 26 s (12 atoms, 480 k-points) to 1.7 min (24 atoms, 240 k-points) on 16 vCPUs (AMD EPYC), summing to 2.0 h.", "phonopy, phonon spectrum and thermal properties from given force constants (12 atoms): 2 s on 4 vCPUs (Intel Xeon).", "phonopy, phonon density of states from given force constants (12 atoms): 2 s on 4 vCPUs (Intel Xeon).", "Together these used 32 vCPU-hours."]}}